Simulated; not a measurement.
{"formula": "WPd6Ag", "space_group": "P4/mmm", "property": "Bader charges", "method": {"name": "r²SCAN, with Bader's analysis of the density", "program": "our DFT code", "known_error": "In our tests on over 100 crystals, our DFT code's and VASP's mean charges of an element differed by 0.01 e in the median, and by about 0.3 e at most, in perchlorates, where our DFT code's match a calculation with all the electrons."}, "notes": ["Sites are numbered by element in the order of the structure's list, and are given only where an element's atoms differ by 0.05 e or more.", "A Bader charge is not an oxidation state: in a salt it's usually smaller, and in an alloy it also counts how the atoms share the space.", "Our own script averages the atoms' charges, and gives any maximum of the density on a bond between two like atoms of a non-metal or metalloid to those atoms.", "Electrons between the atoms, as in an electride, count as an atom's unless the density has a maximum there.", "The values leave out spin–orbit coupling."], "values": {"mean_charges_e": {"W": 1.21, "Pd": -0.22, "Ag": 0.08}, "charges_of_unlike_sites_e": {"Pd1": -0.28, "Pd2": -0.12, "Pd3": -0.22}, "mean_basin_volumes_Å3": {"W": 13.7, "Pd": 15.3, "Ag": 15.5}}, "structure": {"cell": {"a": 3.936, "c": 7.821}, "sites": [["W", "1a", 0, 0, 0], ["Pd", "1c", 0.5, 0.5, 0], ["Pd", "1d", 0.5, 0.5, 0.5], ["Pd", "4i", 0, 0.5, 0.2364], ["Ag", "1b", 0, 0, 0.5]], "relaxed_in": "r²SCAN", "starting_structure": "a calculated one from the Alexandria database"}, "ground_state": {"method": "r²SCAN", "program": "our DFT code", "energy_above_hull_meV_per_atom": 9, "magnetic_order": "none"}, "run_times": {"this_property": ["Our DFT code, r²SCAN single point with Bader charges (8 atoms, 810 k-points): 24 s on 4 vCPUs (AMD EPYC)."]}}